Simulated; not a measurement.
{"title": "HCl turning OH into H₂O, on bare α-Al₂O₃(0001) (after 1 HCl)", "sort": "an anion's removal by an acid", "process": "chemical etching, by neutral molecules or atoms in a vacuum, with no ions, light or solvent", "equation": "*Al + *OH + HCl(g) → *Al–Cl + H₂O(g)", "notation": "A star marks an atom that is bound to the rest of the solid, a dot a dangling bond, and (g) one molecule or atom in the gas. A cation is written with every halogen that touches it, shared ones included, and without its other anions, so that isn't its valence.", "surface": "bare α-Al₂O₃(0001). The surface had already been through *Al + *O + HCl(g) → *Al–Cl + *O–H. Each earlier step gave the lowest such product that a search found, whatever its barrier.", "molecules": ["HCl, hydrogen chloride"], "series": [{"series": "A molecule parts over two of the surface's atoms (the etchant: HCl; the proton's relay: none; the earlier steps: 1 × HCl on one anion; the atoms to which its halves are drawn: a cation and OH)", "what_changes": "the surface and its site", "here": "bare α-Al₂O₃(0001); Al and OH"}, {"series": "A molecule parts over two of the surface's atoms (the etchant: HX; the proton's relay: none; the surface: bare α-Al₂O₃(0001); the earlier steps: 1 × HX on one O; the atoms to which its halves are drawn: Al and OH)", "what_changes": "the halogen X", "here": "Cl"}], "method": {"slab": "The slab was cut from the bulk crystal, with 4 Al–O₃–Al layers, of which the lowest is held. Its back is bare and relaxed. For this record DFT relaxed all but the 35 held atoms of the slab's 142 (Al₅₆HO₈₄Cl), in a periodic cell of 12.58 by 12.58 Å at 120° (1.37 nm²) that is 25 Å high.", "dft": "Plane-wave PAW DFT, with a cutoff of 540 eV (around which the plane waves fade out), the Γ point alone, Gaussian smearing of 0.01 eV and a dipole correction. Each gas is one molecule in a box, at the same cutoff. Structures were converged on r²SCAN+rVV10's own forces, to 0.03 eV/Å unless a doubt says otherwise, by our optimiser, in which a learned potential only chooses the next point. Each energy is then a single point with a search for lower electronic states, magnetic ones included. The values in HSE06-D3(BJ), rev-vdW-DF2, RPBE and ωB97M-V are such single points on r²SCAN+rVV10's structures, and not those methods' own minima or saddles. RPBE has no dispersion term, so can put a state that dispersion binds, as it does a large adsorbed molecule, far too high.", "search": "Paths were searched with the potential PET-MAD (PET-MAD-S 1.6, learned from r²SCAN without spin), with D3(BJ) added. From 4 choices of reacting atoms it relaxed 112 poses with the bonds half made, tried to climb from 16 of them to saddles, and drove the bonds from 26 other starts, and found 7 paths, repeats included. The choices were of these sorts: over two bonded atoms; over two atoms that aren't bonded. 2 of the lowest paths were then tried in DFT. The record gives one that runs downhill from the gas if there is one, and otherwise the lowest, preferring those without side reactions. Each saddle has a negative curvature in DFT, and was followed down on both sides. A lower path, or another reaction altogether, may exist. Any barrier between the gas and the path's start wasn't searched for in DFT. Beside those counts, a second search from 39 new starts, with another learned potential, offered DFT one further path.", "zero_point_terms": "They are harmonic, from the vibrations of 8 atoms at and around the reacting bonds, with all the others held.", "warnings": "The optimiser's points go through the program's interface for dynamics, which can warn of a trajectory's energy whenever the search jumps to an unrelated structure. A real change of electronic state at a given structure shows against its single point, and is then listed as a doubt."}, "known_errors": ["This sort of step hasn't been checked against measurements. Where 17 saddles from the same search were set against experiments, mostly for small molecules on silicon and metals, r²SCAN+rVV10's energy from the gas was off by 0.38 eV on average (70% of their mean size), and too low in 16.", "In a random 44 steps with a whole barrier, a harder search from another seed moved that by a mean 0.04 eV (3%), and lowered no highest saddle by over 0.05 eV, but in two it found only a barrier 0.3 or 0.5 eV (5 or 48%) higher. Of eight with a partial or stray path, it lowered one by 1.05 eV (75% of those barriers' mean). Of 11 with no barrier, it gave a saddle in one. ", "Energies are electronic ones, extrapolated to no smearing, with no zero-point, thermal or entropy terms and no spin–orbit coupling. They hold for this slab and coverage, and the slab's size wasn't varied for this case.", "A surface that earlier steps prepared may not be in its lowest form. "], "doubts": ["Some of these results are doubtful; see the notes after them."], "reacting_bonds": {"mechanism_searched": "The molecule's Cl goes to Al. Its H goes to OH, which leaves as H₂O.", "site_and_mechanism": "over two atoms that aren't bonded", "bonds_to_form": ["Al136–Cl143", "O113–H144"], "bonds_to_break": ["Cl143–H144"], "bonds_free_to_break_or_stay": ["O113–Al99", "O113–Al109", "O113–Al134"]}, "outcome": "One saddle was found on the path. The step's largest rise is from the adsorbed complex to the products apart.", "values": [{"quantity": "barrier", "definition": "The energy of the saddle less that of the adsorbed complex. The path itself starts 0.26 eV above the latter, and no barrier between those two was calculated.", "eV": {"r²SCAN+rVV10": 0.61, "HSE06-D3(BJ)": 0.69, "rev-vdW-DF2": 0.5, "RPBE": 0.48, "ωB97M-V": 0.64}, "agreement": "The slab's 4 methods with dispersion span 0.19 eV, or 31% of r²SCAN+rVV10's value.", "zero_point_term_to_add_eV": {"r²SCAN+rVV10": -0.03}}, {"quantity": "saddle's energy from the gas", "definition": "The energy of the saddle less that of the reactants apart. It's negative where the saddle lies below the gas's level.", "eV": {"r²SCAN+rVV10": -0.31, "HSE06-D3(BJ)": -0.25, "rev-vdW-DF2": -0.33, "RPBE": 0.04, "ωB97M-V": -0.18}, "agreement": "The slab's 4 methods with dispersion agree on the sign, and span 0.15 eV, or 48% of r²SCAN+rVV10's value. RPBE, without dispersion, has the opposite sign to r²SCAN+rVV10.", "zero_point_term_to_add_eV": {"r²SCAN+rVV10": 0.03}}, {"quantity": "reverse barrier", "definition": "The energy of the saddle less that of the path's end.", "eV": {"r²SCAN+rVV10": 0.61, "HSE06-D3(BJ)": 0.64, "rev-vdW-DF2": 0.62, "RPBE": 0.85, "ωB97M-V": 0.66}, "agreement": "The slab's 4 methods with dispersion span 0.05 eV, or 8% of r²SCAN+rVV10's value.", "zero_point_term_to_add_eV": {"r²SCAN+rVV10": -0.1}}, {"quantity": "largest rise", "definition": "Each method's own largest rise from one state to a later one, between the reactants and the products, among the states that it calculated. In r²SCAN+rVV10 it's from the adsorbed complex to the products apart.", "eV": {"r²SCAN+rVV10": 1.58, "HSE06-D3(BJ)": 1.52, "rev-vdW-DF2": 1.39, "RPBE": 0.64, "ωB97M-V": 1.54}, "agreement": "The slab's 4 methods with dispersion span 0.19 eV, or 12% of r²SCAN+rVV10's value.", "zero_point_term_to_add_eV": {"r²SCAN+rVV10": -0.04}}, {"quantity": "adsorption energy", "definition": "The energy of the adsorbed complex less that of the reactants apart. It's negative where the gas binds, before it reacts. Only places near the reacting sites were searched.", "eV": {"r²SCAN+rVV10": -0.93, "HSE06-D3(BJ)": -0.94, "rev-vdW-DF2": -0.83, "RPBE": -0.44, "ωB97M-V": -0.82}, "agreement": "The slab's 4 methods with dispersion agree on the sign, and span 0.12 eV, or 13% of r²SCAN+rVV10's value. RPBE, without dispersion, has the same sign as r²SCAN+rVV10.", "zero_point_term_to_add_eV": {"r²SCAN+rVV10": 0.06}}, {"quantity": "reaction energy", "definition": "The energy of the products apart less that of the reactants apart. It's negative where the step releases energy. The surface after was relaxed from this path's end, and may not be in its lowest form.", "eV": {"r²SCAN+rVV10": 0.65, "HSE06-D3(BJ)": 0.59, "rev-vdW-DF2": 0.44, "RPBE": -0.17, "ωB97M-V": 0.7}, "agreement": "The slab's 4 methods with dispersion agree on the sign, and span 0.26 eV, or 40% of r²SCAN+rVV10's value. RPBE, without dispersion, has the opposite sign to r²SCAN+rVV10.", "zero_point_term_to_add_eV": {"r²SCAN+rVV10": 0.01}}, {"quantity": "reaction energy to the lowest product found", "definition": "The same equation's energy, to the lowest product found, which a separate search for this surface's adsorbed forms had reached, and DFT relaxed again here. No path to that product was calculated. This case's series take this value. Its route or site: over two bonded atoms. In it Al99 is bonded to O92, O85, O80, O120 and O127; Al109 is bonded to O123, O128, O88, O93 and O80; Al134 is bonded to O132, O121, O118 and Cl143; Cl143 is bonded to Al134. The lowest product also has O118–Al134 and Al139–Cl141 formed, and Al134–Cl141 parted, which its energy includes.", "eV": {"r²SCAN+rVV10": 0.58, "HSE06-D3(BJ)": 0.51, "rev-vdW-DF2": 0.38, "RPBE": -0.19, "ωB97M-V": 0.63}, "agreement": "The slab's 4 methods with dispersion agree on the sign, and span 0.25 eV, or 43% of r²SCAN+rVV10's value. RPBE, without dispersion, has the opposite sign to r²SCAN+rVV10."}, {"quantity": "reaction energy before anything leaves", "definition": "The energy of the path's end less that of the reactants apart.", "eV": {"r²SCAN+rVV10": -0.93, "HSE06-D3(BJ)": -0.88, "rev-vdW-DF2": -0.95, "RPBE": -0.81, "ωB97M-V": -0.84}, "agreement": "The slab's 4 methods with dispersion agree on the sign, and span 0.11 eV, or 12% of r²SCAN+rVV10's value. RPBE, without dispersion, has the same sign as r²SCAN+rVV10.", "zero_point_term_to_add_eV": {"r²SCAN+rVV10": 0.13}}, {"quantity": "desorption energy of what leaves", "definition": "The energy of the products apart less that of the path's end. It includes the surface's relaxation afterwards, and no barrier to it was searched for.", "eV": {"r²SCAN+rVV10": 1.58, "HSE06-D3(BJ)": 1.47, "rev-vdW-DF2": 1.39, "RPBE": 0.64, "ωB97M-V": 1.54}, "agreement": "The slab's 4 methods with dispersion agree on the sign, and span 0.19 eV, or 12% of r²SCAN+rVV10's value. RPBE, without dispersion, has the same sign as r²SCAN+rVV10.", "zero_point_term_to_add_eV": {"r²SCAN+rVV10": -0.11}}], "rate_constants": {"about": "log₁₀ of rates in s⁻¹ over one saddle at one site, by harmonic transition-state theory. Each takes its method's energies, and r²SCAN+rVV10's quantum vibrations of the atoms that the zero-point terms cover, with those under 50 cm⁻¹ raised to that. The spread is that of the methods with dispersion. It isn't the whole error, since tunnelling, other paths, anharmonic motion and the other atoms' entropy are left out. None is given where a barrier is too low for the theory, or from a molecule that the method binds by under 3kT. They haven't been checked against measurements, and aren't rates of growth or etching.", "tables": [{"of": "From the gas over the saddle. It's for a free site and an ideal gas at 1 Torr, and holds while adsorbed molecules mostly desorb again. None is given where they would mostly fill the site. The products lie above this saddle, so the whole step can be far slower.", "rates": [{"celsius": 250, "log10_per_second": {"r²SCAN+rVV10": null, "HSE06-D3(BJ)": 4.4, "rev-vdW-DF2": null, "RPBE": 1.6, "ωB97M-V": 3.7}}, {"celsius": 600, "log10_per_second": {"r²SCAN+rVV10": 3.9, "HSE06-D3(BJ)": 3.5, "rev-vdW-DF2": 4.0, "RPBE": 1.9, "ωB97M-V": 3.1}, "spread_in_decades": 0.9}]}, {"of": "From the adsorbed complex over the saddle. The molecule can desorb instead, so this doesn't rank gases by how readily they react. The products lie above this saddle, so the whole step can be far slower.", "rates": [{"celsius": 25, "log10_per_second": {"r²SCAN+rVV10": 2.4, "HSE06-D3(BJ)": 1.2, "rev-vdW-DF2": 4.3, "RPBE": 4.6, "ωB97M-V": 1.9}, "spread_in_decades": 3.1}, {"celsius": 250, "log10_per_second": {"r²SCAN+rVV10": 6.7, "HSE06-D3(BJ)": 6.0, "rev-vdW-DF2": 7.8, "RPBE": 8.0, "ωB97M-V": 6.4}, "spread_in_decades": 1.8}, {"celsius": 600, "log10_per_second": {"r²SCAN+rVV10": 9.0, "HSE06-D3(BJ)": 8.5, "rev-vdW-DF2": 9.6, "RPBE": 9.7, "ωB97M-V": 8.8}, "spread_in_decades": 1.1}]}, {"of": "Backwards from the path's end over the saddle. The molecule can desorb instead, so this doesn't rank gases by how readily they react.", "rates": [{"celsius": 25, "log10_per_second": {"r²SCAN+rVV10": 3.6, "HSE06-D3(BJ)": 3.2, "rev-vdW-DF2": 3.5, "RPBE": -0.4, "ωB97M-V": 2.9}, "spread_in_decades": 0.7}, {"celsius": 250, "log10_per_second": {"r²SCAN+rVV10": 7.4, "HSE06-D3(BJ)": 7.2, "rev-vdW-DF2": 7.4, "RPBE": 5.1, "ωB97M-V": 7.0}, "spread_in_decades": 0.4}, {"celsius": 600, "log10_per_second": {"r²SCAN+rVV10": 9.5, "HSE06-D3(BJ)": 9.3, "rev-vdW-DF2": 9.4, "RPBE": 8.1, "ωB97M-V": 9.2}, "spread_in_decades": 0.3}]}]}, "states": {"about": "All of these are r²SCAN+rVV10's, unless a key names another method. An atom's number is its place in the cell, and a bonded neighbour is any atom within about 1.3 times the sum of the covalent radii, which at a saddle can be a mere contact. Energies count from the surface before the step, with any arriving gas far away. An imaginary wavenumber is from DFT's curvature along a direction that the optimiser's model gave, so its size is a lower limit. Stiff vibrations are the harmonic ones above 1300 cm⁻¹, of the atoms around the reacting bonds alone. A slab's gap and edges are those of the whole thin slab at its k-points, surface states and underside included, so they aren't the material's own. Where a molecule has no bound empty level, its LUMO is a state of its box. The dipole is the whole cell's, and is positive where its positive end is on top.", "in_order": [{"state": "the surface before the step", "is": "a minimum", "lengths_Å": {"O113–Al99": 2.08, "O113–Al109": 1.9, "O113–Al134": 1.88}, "stiff_vibrations_per_cm": [3698], "bonded_neighbours_Å": {"Al99": "O92 1.86, O85 1.86, O120 1.89, O80 1.89, O127 1.91, O113 2.08", "Al109": "O128 1.79, O123 1.79, O93 1.90, O113 1.90, O88 1.92, O80 1.96", "O113": "H142 0.97, Al134 1.88, Al109 1.90, Al99 2.08", "Al134": "O121 1.72, O132 1.72, O113 1.88, Cl141 2.12", "Al136": "O115 1.69, O123 1.70, O127 1.70, Al73 2.96"}, "bader_charges_e": {"Al99": 2.6, "Al109": 2.6, "O113": -1.52, "Al134": 2.56, "Al136": 2.56}, "gap_eV": {"r²SCAN+rVV10": 5.19, "HSE06-D3(BJ)": 6.04}, "band_edges_from_the_vacuum_eV": {"r²SCAN+rVV10": {"highest_filled": -7.06, "lowest_empty": -1.88}, "HSE06-D3(BJ)": {"highest_filled": -7.84, "lowest_empty": -1.79}}, "dipole_e_Å": -0.48}, {"state": "the arriving gas", "is": "a molecule of HCl", "lengths_Å": {"Cl143–H144": 1.28}, "stiff_vibrations_per_cm": [2974], "bonded_neighbours_Å": {"Cl143": "H144 1.28", "H144": "Cl143 1.28"}, "bader_charges_e": {"Cl143": -0.29, "H144": 0.29}, "homo_lumo_gap_eV": {"r²SCAN+rVV10": 7.77, "HSE06-D3(BJ)": 8.29}}, {"state": "the adsorbed complex", "is": "a minimum off the path, the lowest that was found with the gas whole, which may lie at another site", "energy_eV": -0.93, "lengths_Å": {"Cl143–H144": 1.34, "Cl143–Al140": 2.41, "H144–Cl141": 2.19}, "stiff_vibrations_per_cm": [2250, 3664], "bonded_neighbours_Å": {"Al140": "O131 1.71, O119 1.71, O120 1.72, Cl143 2.41", "Cl141": "Al134 2.19", "Cl143": "H144 1.34, Al140 2.41", "H144": "Cl143 1.34"}, "bader_charges_e": {"Al140": 2.56, "Cl141": -0.8, "Cl143": -0.44, "H144": 0.41, "sum over the atoms from the gas": -0.04}, "gap_eV": {"r²SCAN+rVV10": 5.28, "HSE06-D3(BJ)": 6.14}, "dipole_e_Å": -0.25, "other_bonds_since_the_reactants": "Al140–Cl143 formed"}, {"state": "the path's start", "is": "a minimum", "energy_eV": -0.67, "lengths_Å": {"Al136–Cl143": 2.5, "O113–H144": 2.97, "Cl143–H144": 1.33, "O113–Al99": 2.04, "O113–Al109": 1.89, "O113–Al134": 1.85}}, {"state": "the saddle", "is": "a saddle", "energy_eV": -0.31, "lengths_Å": {"Al136–Cl143": 2.4, "O113–H144": 1.64, "Cl143–H144": 1.38, "O113–Al99": 2.59, "O113–Al109": 2.04, "O113–Al134": 1.88}, "angles_deg": {"H144–Cl143–Al136": 80, "Cl143–H144–O113": 159, "Al99–O113–H144": 116, "Al109–O113–H144": 102, "Al134–O113–H144": 118}, "imaginary_wavenumber_per_cm": 129, "stiff_vibrations_per_cm": [1840, 3213], "bonded_neighbours_Å": {"Al99": "O92 1.77, O80 1.82, O85 1.84, O127 1.89, O120 1.95", "Al109": "O123 1.77, O128 1.79, O93 1.89, O80 1.96, O88 1.96, O113 2.04", "O113": "H142 0.99, Al134 1.88, Al109 2.04", "Al134": "O121 1.72, O132 1.74, O113 1.88, Cl141 2.12", "Al136": "O115 1.71, O123 1.71, O127 1.73, Cl143 2.40", "Cl143": "H144 1.38, Al136 2.40", "H144": "Cl143 1.38"}, "bader_charges_e": {"Al99": 2.59, "Al109": 2.59, "O113": -1.48, "Al134": 2.56, "Al136": 2.56, "Cl143": -0.5, "H144": 0.45}, "gap_eV": {"r²SCAN+rVV10": 5.19, "HSE06-D3(BJ)": 6.05}, "dipole_e_Å": -0.41}, {"state": "the path's end", "is": "a minimum", "energy_eV": -0.93, "lengths_Å": {"Al136–Cl143": 2.16, "O113–H144": 0.98, "Cl143–H144": 2.48, "O113–Al99": 2.87, "O113–Al109": 2.7, "O113–Al134": 1.94}, "stiff_vibrations_per_cm": [1605, 2636, 3510], "bonded_neighbours_Å": {"Al99": "O92 1.77, O80 1.83, O85 1.84, O127 1.85, O120 1.99", "Al109": "O123 1.75, O128 1.79, O88 1.84, O93 1.87, O80 1.93", "O113": "H144 0.98, H142 1.03, Al134 1.94", "Al134": "O121 1.72, O132 1.73, O113 1.94, Cl141 2.11", "Al136": "O115 1.75, O123 1.75, O127 1.77, Cl143 2.16", "Cl143": "Al136 2.16", "H144": "O113 0.98"}, "bader_charges_e": {"Al99": 2.58, "Al109": 2.58, "O113": -1.38, "Al134": 2.56, "Al136": 2.56, "Cl143": -0.84, "H144": 0.64}, "gap_eV": {"r²SCAN+rVV10": 5.13, "HSE06-D3(BJ)": 5.98}, "dipole_e_Å": -0.75, "other_bonds_since_the_reactants": "Al73–Al136 parted"}, {"state": "the surface after the step", "is": "a minimum", "lengths_Å": {"Al136–Cl143": 2.12}, "bonded_neighbours_Å": {"Al99": "O92 1.79, O127 1.84, O85 1.86, O80 1.87, O120 1.90", "Al109": "O123 1.75, O128 1.79, O88 1.82, O93 1.88, O80 1.91", "Al134": "O132 1.71, O121 1.74, O118 1.89, Cl141 2.09", "Al136": "O115 1.76, O123 1.76, O127 1.77, Cl143 2.12", "Cl143": "Al136 2.12"}, "bader_charges_e": {"Al99": 2.58, "Al109": 2.57, "Al134": 2.55, "Al136": 2.56, "Cl143": -0.86}, "gap_eV": {"r²SCAN+rVV10": 4.68, "HSE06-D3(BJ)": 5.53}, "band_edges_from_the_vacuum_eV": {"r²SCAN+rVV10": {"highest_filled": -7.3, "lowest_empty": -2.62}, "HSE06-D3(BJ)": {"highest_filled": -7.98, "lowest_empty": -2.46}}, "dipole_e_Å": -0.95, "other_bonds_since_the_reactants": "O118–Al134 formed, and Al73–Al136 parted"}, {"state": "the leaving gas", "is": "a molecule of H₂O", "lengths_Å": {"O113–H144": 0.96}, "stiff_vibrations_per_cm": [1642, 3810, 3913], "bonded_neighbours_Å": {"O113": "H144 0.96, H142 0.96", "H144": "O113 0.96"}, "bader_charges_e": {"O113": -1.14, "H144": 0.57}, "homo_lumo_gap_eV": {"r²SCAN+rVV10": 7.22, "HSE06-D3(BJ)": 7.97}}]}, "structures": {"about": "Positions in Å of the reacting groups and the atoms that hold them, with the vacuum along +z. The minima and saddles are r²SCAN+rVV10's. The slab is periodic in its plane, so two bonded atoms may be printed a cell apart.", "the path's start": "O80 3.85 1.67 10.44; O85 1.12 0.97 10.44; O88 4.71 4.09 10.46; O92 3.10 -1.09 10.44; O93 2.21 3.58 10.49; Al99 2.70 0.48 11.31; Al109 3.62 3.14 11.69; O113 2.42 2.01 12.63; O115 6.95 0.46 12.64; O120 1.56 -0.38 12.59; O121 0.63 4.22 12.62; O123 5.09 2.67 12.59; O127 4.07 0.04 12.57; O128 3.20 4.62 12.63; O132 -0.36 1.57 12.61; Al134 0.80 2.64 13.27; Al136 5.39 1.05 13.00; Cl141 1.40 2.40 15.36; H142 2.79 1.48 13.34; Cl143 4.83 1.26 15.43; H144 3.60 1.76 15.35", "the saddle": "O80 3.83 1.67 10.46; O85 1.15 0.97 10.45; O88 4.69 4.09 10.47; O92 3.10 -1.14 10.40; O93 2.20 3.56 10.53; Al99 2.74 0.41 11.19; Al109 3.57 3.12 11.75; O113 2.41 2.12 13.10; O115 6.92 0.47 12.63; O120 1.59 -0.32 12.58; O121 0.61 4.26 12.61; O123 5.08 2.67 12.56; O127 4.07 0.04 12.48; O128 3.19 4.62 12.65; O132 -0.34 1.61 12.59; Al134 0.66 2.75 13.42; Al136 5.36 1.05 13.03; Cl141 0.54 2.72 15.54; H142 2.27 1.14 13.20; Cl143 4.42 1.47 15.19; H144 3.42 1.97 14.39", "the path's end": "O80 3.83 1.70 10.44; O85 1.16 0.98 10.47; O88 4.72 4.10 10.44; O92 3.09 -1.14 10.40; O93 2.20 3.56 10.54; Al99 2.76 0.41 11.19; Al109 3.67 3.19 11.65; O113 2.15 1.98 13.52; O115 6.88 0.48 12.60; O120 1.57 -0.30 12.62; O121 0.60 4.24 12.62; O123 5.07 2.66 12.55; O127 4.05 0.08 12.46; O128 3.20 4.60 12.65; O132 -0.38 1.59 12.60; Al134 0.39 2.81 13.54; Al136 5.34 1.05 13.19; Cl141 0.00 2.96 15.61; H142 1.99 0.97 13.40; Cl143 4.85 1.15 15.29; H144 2.79 2.08 14.25"}, "notes_on_the_results": {"doubts": ["One of the potential's lowest adsorbed complexes reacted as DFT relaxed it, by this step or another, so there may be a way with no barrier.", "In the adsorbed complex, from which the barrier counts, the gas is bonded to Al140 and not to the reacting site. It binds there by 0.93 eV in r²SCAN+rVV10, so much of that value may be its release, and not the reaction's own barrier."]}, "run_times": ["search for the lowest product with the learned potential PET-MAD and D3(BJ) (142 atoms): 513 s on 16 vCPUs (AMD EPYC).", "r²SCAN+rVV10 relaxation, with the learned potential PET-MAD choosing the steps, 11 runs (140 to 144 atoms): 32 to 181 s each on 16 vCPUs (AMD EPYC, AMD EPYC 9755).", "r²SCAN+rVV10 single point, with a search for lower electronic states, 14 runs (140 to 144 atoms): 43 to 184 s each on 16 vCPUs (AMD EPYC, AMD EPYC 9755, Intel Xeon).", "r²SCAN+rVV10 relaxation of a molecule in the DFT code, with the learned potential PET-MAD choosing the steps, 2 runs (2 to 3 atoms): 11 to 28 s each on 8 vCPUs (AMD EPYC, Intel Xeon).", "r²SCAN+rVV10 single point of a molecule in the DFT code, with a search for lower electronic states, 2 runs (2 to 3 atoms): 15 to 23 s each on 8 vCPUs (AMD EPYC, Intel Xeon).", "relaxations with the learned potential PET-MAD and D3(BJ) (142 atoms): 213 s on 8 vCPUs (Intel Xeon).", "search for the step's paths with the learned potential PET-MAD and D3(BJ) (144 atoms): 10,011 s on 16 vCPUs (AMD EPYC).", "starts for a second search with the learned potential PET-MAD and D3(BJ) (144 atoms): 571 s on 8 vCPUs (AMD EPYC).", "searches for saddles and their ends with a learned potential, and not DFT (144 atoms): 117 s on one shared H100.", "single points on a second search's paths with the learned potential PET-MAD and D3(BJ) (144 atoms): 91 s on 4 vCPUs (Intel Xeon).", "r²SCAN+rVV10 search for saddles and their ends in the DFT code, with the learned potential PET-MAD choosing the steps (144 atoms): 564 s on 16 vCPUs (Intel Xeon).", "rev-vdW-DF2 single point, with a search for lower electronic states, 2 runs (141 to 142 atoms): 34 to 93 s each on 16 vCPUs (AMD EPYC, AMD EPYC 9755).", "RPBE single point, with a search for lower electronic states, 2 runs (141 to 142 atoms): 24 to 44 s each on 16 vCPUs (AMD EPYC, AMD EPYC 9755).", "HSE06-D3(BJ) single point, with a search for lower electronic states (141 atoms): 13 s on one H100.", "ωB97M-V single point, with a search for lower electronic states (141 atoms): 21 s on one H100.", "rev-vdW-DF2 single point of a molecule in the DFT code, with a search for lower electronic states, 2 runs (2 to 3 atoms): 9 to 12 s each on 8 vCPUs (AMD EPYC).", "RPBE single point of a molecule in the DFT code, with a search for lower electronic states, 2 runs (2 to 3 atoms): 6 s each on 8 vCPUs (AMD EPYC).", "HSE06-D3(BJ) single point of a molecule in the DFT code, with a search for lower electronic states, 2 runs (2 to 3 atoms): 14 to 17 s each on 8 vCPUs (AMD EPYC, Intel Xeon).", "ωB97M-V single point of a molecule in the DFT code, with a search for lower electronic states, 2 runs (2 to 3 atoms): 33 to 49 s each on 8 vCPUs (AMD EPYC, Intel Xeon).", "HSE06-D3(BJ) single point, with a search for lower electronic states (142 atoms): 12 s on one H200.", "ωB97M-V single point, with a search for lower electronic states (142 atoms): 25 s on one H200.", "rev-vdW-DF2 single points on 4 structures in the DFT code, with a search for lower electronic states (144 atoms): 200 s on 16 vCPUs (Intel Xeon).", "RPBE single points on 4 structures in the DFT code, with a search for lower electronic states (144 atoms): 241 s on 16 vCPUs (Intel Xeon).", "HSE06-D3(BJ) single points on 4 structures in the DFT code, with a search for lower electronic states (144 atoms): 49 s on one H200.", "ωB97M-V single points on 4 structures in the DFT code, with a search for lower electronic states (144 atoms): 110 s on one H200.", "r²SCAN+rVV10 force constants by finite differences in the DFT code, 5 runs (141 to 144 atoms): 187 to 1,121 s each on 16 vCPUs (AMD EPYC, Intel Xeon).", "r²SCAN+rVV10 force constants by finite differences in the DFT code, 2 runs (2 to 3 atoms): 27 to 32 s each on 8 vCPUs (AMD EPYC)."]}